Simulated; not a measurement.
{"material": "AlN with Sr on 12.5% of the cation sites and Ge on 12.5% of the cation sites, stress-free", "wanted": "its permittivity, stiffness and piezoelectric constants", "series": ["AlN with 6 X on cation sites and 6 Ge on cation sites, in a cell of 48 formula units, stress-free: the element X changes", "AlN with 6 Sr on cation sites and 6 X on cation sites, in a cell of 48 formula units, stress-free: the element X changes", "AlN with n Sr on cation sites and n Ge on cation sites, in a cell of 48 formula units, stress-free: the number n changes"], "method": "Plane-wave PAW DFT in our DFT code, at 0 K, in a neutral periodic cell of 48 formula units, Al36Sr6Ge6N48, with a smooth cutoff centred at 570 eV (510 in HSE06). Structures were searched with the learned potential PET-MAD, and relaxed on the forces of r²SCAN+rVV10. The cations are in one fixed quasi-random arrangement. The cell's a and c are relaxed, and it keeps its hexagonal shape. Values in r²SCAN, PBEsol, LDA and HSE06 are each relaxed again in that functional, on its own lattice. Gaps are between the last filled and the first empty level on four k-points that include Γ, after a search for lower electronic states. Optical permittivities and Born charges are by perturbation theory, on k-points that our DFT code refines. The ions' harmonic response, the stiffness and the Berry phases are by finite differences on the k-point (¼, ¼, ¼), and in HSE06 on those four points.", "definitions": "Permittivities are relative and at fixed strain, stiffnesses are at fixed field, and piezoelectric constants are the proper ones. All are those of one domain, with no part from moving walls, hopping defects or a change of phase. Axis 3 is c, from a cation to the anion that it bonds along c, and the tensors are averaged about it. d33f = e33/C33 and e31f = e31 − e33·C13/C33 are a clamped film's, kt² = e33²/(e33² + ε₀·ε33·C33), and the sound speed is the longitudinal one at open circuit. The effective polar frequency is that at which one vibration with all the Born charges' strength would give the ions' part of the permittivity. The shifts are means along axis 3, for a field or a strain along it, and linearity is tested only there. Coordinations are Hoppe's effective ones.", "known_errors": ["Mean errors of r²SCAN+rVV10 against measurements at room temperature, with marks that were set beforehand: undoped wurtzites' stiffness, 5% on 15 values (mark 10%); undoped wurtzites' piezoelectric constants, 17% on 6 values (mark 20%); undoped wurtzites' static permittivity, 8% on 5 values (mark 15%); AlScN's stiffness, 5% on 14 values (mark 10%) and 8% on 6 changes with doping (mark 50%); AlScN's piezoelectric constants e, 10% on 11 values (mark 20%) and 22% on 2 changes with doping (mark 50%); AlScN's piezoelectric constants d, 13% on 7 values (mark 30%); d33 in wurtzite alloys other than AlScN, 57% on 4 values (mark 30%), which misses; their gain in d33, 37% on 6 changes with doping (mark 50%); AlN alloys' coupling, 36% on 7 values (mark 30%) and 65% on 2 changes with doping (mark 50%), which misses; AlN alloys' sound speed, 6% on 5 values (mark 7%) and 20% on 3 changes with doping (mark 50%); AlN alloys' static permittivity, 19% on 8 values (mark 20%); wurtzites' optical permittivity, 12% on 11 values (mark 10%) and 37% on 5 changes with doping (mark 50%), which misses.", "For AlN and its alloys alone, the sizes were off by these amounts: static permittivity −35 to +15% (9 values); constants e −13 to +24% (14 values); constants d −22 to +28% (9 values); coupling −4 to +94% (7 values); stiffness −16 to +14% (19 values); optical permittivity −6 to −3% (3 values).", "Most alloys' measured values are films' or resonators', and laboratories differ by up to about half, so that error may not all be the method's. Strained films, GaN's piezoelectric constants and hosts other than AlN, GaN and ZnO weren't checked against measurements.", "Against denser k-meshes, in three alloys, the semilocal permittivities, stiffnesses and e33 moved by 0.2% at most, and the shears' e by under 2%.", "In 8 polar cells VASP, along our DFT code's patterns of shifts, differed on average by 12.6% in the ions' part of ε33, 1.2% in e33 and 0.3% in C33.", "In 12 nitride alloys, the standard deviation between two or three quasi-random arrangements was 0 to 8% in e33, 1 to 12% in d33f and 0 to 5% in ε33."], "phases": {"wurtzite": {"static_permittivity_33": {"r²SCAN+rVV10": 10.47, "r²SCAN": 10.53, "PBEsol": 11.26, "LDA": 10.98, "HSE06": 10.36}, "static_permittivity_11": {"r²SCAN+rVV10": 9.41, "r²SCAN": 9.45, "PBEsol": 10.08, "LDA": 9.85, "HSE06": 9.25}, "optical_permittivity_33": {"r²SCAN+rVV10": 4.83, "r²SCAN": 4.81, "PBEsol": 5.32, "LDA": 5.21, "HSE06": 4.64}, "optical_permittivity_11": {"r²SCAN+rVV10": 4.75, "r²SCAN": 4.73, "PBEsol": 5.21, "LDA": 5.12, "HSE06": 4.56}, "e33_C_per_m2": {"r²SCAN+rVV10": 1.14, "r²SCAN": 1.1, "PBEsol": 1.23, "LDA": 1.29, "HSE06": 1.14}, "e31_C_per_m2": {"r²SCAN+rVV10": -0.43, "r²SCAN": -0.41, "PBEsol": -0.46, "LDA": -0.48, "HSE06": -0.43}, "e15_C_per_m2": {"r²SCAN+rVV10": -0.38, "r²SCAN": -0.35, "PBEsol": -0.4, "LDA": -0.42, "HSE06": -0.37}, "d33_pm_per_V": {"r²SCAN+rVV10": 5.1, "r²SCAN": 4.9, "PBEsol": 5.9, "LDA": 5.9, "HSE06": 5.1}, "d31_pm_per_V": {"r²SCAN+rVV10": -2.2, "r²SCAN": -2.1, "PBEsol": -2.6, "LDA": -2.6, "HSE06": -2.2}, "d15_pm_per_V": {"r²SCAN+rVV10": -4.3, "r²SCAN": -4.0, "PBEsol": -4.9, "LDA": -5.0, "HSE06": -4.1}, "d33f_pm_per_V": {"r²SCAN+rVV10": 3.68, "r²SCAN": 3.58, "PBEsol": 4.24, "LDA": 4.22, "HSE06": 3.7}, "e31f_C_per_m2": {"r²SCAN+rVV10": -0.79, "r²SCAN": -0.76, "PBEsol": -0.87, "LDA": -0.91, "HSE06": -0.8}, "thickness_coupling_kt2_percent": {"r²SCAN+rVV10": 4.4, "r²SCAN": 4.1, "PBEsol": 5.0, "LDA": 5.3, "HSE06": 4.4}, "C33_GPa": {"r²SCAN+rVV10": 311, "r²SCAN": 307, "PBEsol": 289, "LDA": 305, "HSE06": 308}, "C11_GPa": {"r²SCAN+rVV10": 302, "r²SCAN": 300, "PBEsol": 283, "LDA": 297, "HSE06": 304}, "C12_GPa": {"r²SCAN+rVV10": 128, "r²SCAN": 125, "PBEsol": 122, "LDA": 130, "HSE06": 126}, "C13_GPa": {"r²SCAN+rVV10": 99, "r²SCAN": 97, "PBEsol": 97, "LDA": 103, "HSE06": 99}, "C44_GPa": {"r²SCAN+rVV10": 87, "r²SCAN": 88, "PBEsol": 81, "LDA": 84, "HSE06": 89}, "sound_speed_along_c_km_per_s": {"r²SCAN+rVV10": 9.11, "r²SCAN": 9.07, "PBEsol": 8.83, "LDA": 8.98, "HSE06": 9.07}, "gap_eV": {"r²SCAN+rVV10": 1.72, "r²SCAN": 1.72, "PBEsol": 1.29, "LDA": 1.44, "HSE06": 2.6}, "lattice_constants_A": {"r²SCAN+rVV10": [3.211, 5.151], "r²SCAN": [3.217, 5.16], "PBEsol": [3.218, 5.156], "LDA": [3.192, 5.113], "HSE06": [3.212, 5.147]}, "what_explains_them_in_r²SCAN+rVV10": {"c_over_a": 1.604, "mean_u": 0.3815, "least_and_most_buckling_of_a_column_A": [0.16, 0.79], "volume_per_cation_site_A3": 23.0, "density_g_per_cm3": 3.918, "by_element": {"Al": {"coordination": 3.8, "bond_A": 1.902, "bader_charge_e": 2.49, "born_charge_11_33_e": [2.6, 2.7], "shift_against_N_pm_per_MV_per_cm": 0.27, "shift_against_N_pm_per_percent_of_strain": 0.72}, "Ge": {"coordination": 3.9, "bond_A": 1.89, "bader_charge_e": 2.02, "born_charge_11_33_e": [3.06, 3.17], "shift_against_N_pm_per_MV_per_cm": 0.22, "shift_against_N_pm_per_percent_of_strain": 0.75}, "Sr": {"coordination": 4.2, "bond_A": 2.373, "bader_charge_e": 1.41, "born_charge_11_33_e": [2.27, 2.25], "shift_against_N_pm_per_MV_per_cm": 0.26, "shift_against_N_pm_per_percent_of_strain": 2.02}, "N": {"coordination": 3.5, "bond_A": 1.903, "bader_charge_e": -2.3, "born_charge_11_33_e": [-2.62, -2.7]}}, "largest_shear_stress_that_the_held_shape_leaves_GPa": 0.8, "effective_polar_frequency_11_33_per_cm": [569, 534], "ions'_part_of_the_permittivity_33": {"linear": 5.64, "between fields of ±1 MV/cm": 5.64}, "with_the_ions_clamped": {"e33_C_per_m2": -0.48, "C33_GPa": 420}, "ions'_part_of_e33_C_per_m2": {"linear": 1.63, "between strains of ±0.5%": 1.62}}}}, "changes": {"from": "AlN, stress-free", "the wurtzite phase's static permittivity along c": {"r²SCAN+rVV10": 1.32, "r²SCAN": 1.36, "PBEsol": 1.47, "LDA": 1.45, "HSE06": 1.21, "methods_agree_on_the_sign": "yes"}, "the wurtzite phase's e33, in C/m²": {"r²SCAN+rVV10": -0.37, "r²SCAN": -0.36, "PBEsol": -0.36, "LDA": -0.35, "HSE06": -0.39, "methods_agree_on_the_sign": "yes"}, "the wurtzite phase's d33 with its plane clamped, in pm/V": {"r²SCAN+rVV10": -0.24, "r²SCAN": -0.23, "PBEsol": -0.24, "LDA": -0.21, "HSE06": -0.32, "methods_agree_on_the_sign": "yes"}, "the wurtzite phase's thickness coupling kt², in %": {"r²SCAN+rVV10": -2.4, "r²SCAN": -2.3, "PBEsol": -2.6, "LDA": -2.6, "HSE06": -2.7, "methods_agree_on_the_sign": "yes"}, "the wurtzite phase's C33, in GPa": {"r²SCAN+rVV10": -73, "r²SCAN": -77, "PBEsol": -65, "LDA": -66, "HSE06": -73, "methods_agree_on_the_sign": "yes"}}, "r²SCAN+rVV10_structure_of_the_wurtzite_phase": {"cell_A": [[9.634, 0.0, 0.0], [0.0, 11.125, 0.0], [0.0, 0.0, 10.302]], "fractional_positions": {"Al": "0.9974 0.9920 0.9970; 0.1627 0.2589 0.0043; 0.9993 0.1644 0.2475; 0.1582 0.4136 0.2540; 0.9954 0.9985 0.5001; 0.1545 0.2617 0.4948; 0.9916 0.1697 0.7445; 0.1525 0.4183 0.7403; 0.0007 0.4977 0.9960; 0.9935 0.6641 0.2551; 0.1599 0.9209 0.2563; 0.9945 0.5038 0.5057; 0.1452 0.7503 0.4972; 0.9918 0.6669 0.7457; 0.1526 0.9045 0.7488; 0.3285 0.1740 0.2540; 0.5012 0.4205 0.2400; 0.5035 0.2585 0.4860; 0.3217 0.4970 0.0215; 0.5095 0.7299 0.0051; 0.5085 0.9216 0.2647; 0.5174 0.7472 0.4950; 0.5168 0.8961 0.7439; 0.8353 0.2588 0.9909; 0.6706 0.1633 0.2582; 0.6736 0.9984 0.5022; 0.8342 0.2455 0.5013; 0.6684 0.1717 0.7339; 0.8381 0.4175 0.7449; 0.6813 0.4998 0.0090; 0.8344 0.7476 0.9921; 0.8338 0.9207 0.2592; 0.6723 0.5012 0.4997; 0.8354 0.7528 0.5052; 0.6828 0.6654 0.7444; 0.8421 0.9142 0.7464", "Ge": "0.1579 0.7424 0.0071; 0.5033 0.2663 0.0171; 0.3304 0.6642 0.2503; 0.3260 0.4956 0.4936; 0.8402 0.4127 0.2542; 0.6770 0.6675 0.2550", "Sr": "0.3433 0.9912 0.9903; 0.3324 0.0044 0.4988; 0.3236 0.1597 0.7406; 0.5039 0.4136 0.7675; 0.3344 0.6865 0.7563; 0.6683 0.0090 0.9845", "N": "0.9968 0.0005 0.1855; 0.1574 0.2540 0.1902; 0.9968 0.1652 0.4330; 0.1529 0.4268 0.4333; 0.0025 0.0066 0.6875; 0.1255 0.2670 0.6732; 0.9995 0.1650 0.9386; 0.1647 0.4218 0.9395; 0.9963 0.4991 0.1883; 0.1611 0.7473 0.1956; 0.9886 0.6602 0.4357; 0.1304 0.9007 0.4284; 0.9945 0.5051 0.6905; 0.1260 0.7567 0.6724; 0.0006 0.6585 0.9432; 0.1403 0.8910 0.9380; 0.3341 0.0003 0.2319; 0.5085 0.2501 0.2015; 0.3262 0.2129 0.4290; 0.5035 0.4305 0.4305; 0.3340 0.9458 0.7254; 0.5223 0.2365 0.6556; 0.3393 0.2081 0.9663; 0.5017 0.4343 0.0101; 0.3217 0.4988 0.2077; 0.5061 0.7403 0.1965; 0.3305 0.6677 0.4366; 0.5334 0.9000 0.4373; 0.3049 0.4884 0.6645; 0.5435 0.7464 0.6662; 0.3259 0.6597 0.9917; 0.5183 0.8641 0.9183; 0.6707 0.0013 0.2146; 0.8326 0.2540 0.1851; 0.6729 0.1675 0.4374; 0.8359 0.4121 0.4364; 0.6764 0.0014 0.6955; 0.8324 0.2528 0.6870; 0.6582 0.2181 0.9211; 0.8397 0.4204 0.9386; 0.6827 0.5028 0.1983; 0.8328 0.7508 0.1882; 0.6783 0.6618 0.4325; 0.8351 0.9152 0.4452; 0.6988 0.5112 0.6753; 0.8369 0.7521 0.6895; 0.6766 0.6526 0.9413; 0.8586 0.8989 0.9268"}}, "run_times": ["one phase's search with PET-MAD, and its r²SCAN+rVV10 relaxations in our DFT code, 2 runs (96 atoms): 206 to 344 s each on 4 vCPUs (AMD EPYC).", "r²SCAN+rVV10 relaxations and responses to fields and strains, for 1 phase, in our DFT code (96 atoms): 1,154 s on 16 vCPUs (AMD EPYC).", "the phases relaxed again in r²SCAN, in our DFT code, with steps from PET-MAD (96 atoms): 69 s on 8 vCPUs (Intel Xeon).", "r²SCAN relaxations and responses to fields and strains, for 1 phase, in our DFT code (96 atoms): 875 s on 16 vCPUs (Intel Xeon).", "the phases relaxed again in PBEsol, in our DFT code, with steps from PET-MAD (96 atoms): 42 s on 8 vCPUs (Intel Xeon).", "PBEsol relaxations and responses to fields and strains, for 1 phase, in our DFT code (96 atoms): 427 s on 16 vCPUs (AMD EPYC).", "the phases relaxed again in LDA, in our DFT code, with steps from PET-MAD (96 atoms): 70 s on 8 vCPUs (Intel Xeon).", "LDA relaxations and responses to fields and strains, for 1 phase, in our DFT code (96 atoms): 437 s on 16 vCPUs (Intel Xeon).", "HSE06 relaxations and responses to fields and strains, for 1 phase, in our DFT code (96 atoms): 15,448 s on 16 vCPUs (Intel Xeon)."]}